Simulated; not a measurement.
{"formula": "PdS2", "space_group": "Pbca", "property": "self-trapping of a carrier as a small polaron", "of": {"carrier": "electron"}, "method": {"name": "r²SCAN+rVV10 supercell at one k-point, searched from several distortions in PBEsol, with the carrier's self-interaction avoided by taking its energy from an orbital of the distorted, neutral cell and its forces from a run with a twentieth of it, and corrected for the cell's size", "program": "VASP 6.6.1, with our DFT code for the permittivities, and pydefect 0.10.1 for the correction", "known_error": "In 34 cases in oxides and halides, of which only three were free holes, it agreed with measurement on whether a carrier traps itself."}, "caution": "Some of these results are doubtful; see the notes after them.", "values": {"trapping_energy_eV": null}, "structure": {"cell": {"a": 5.479, "b": 5.562, "c": 7.511}, "sites": [["Pd", "4a", 0, 0, 0], ["S", "8c", 0.1049, 0.1104, 0.4175]], "relaxed_in": "r²SCAN+rVV10", "starting_structure": "a measured one from the Crystallography Open Database"}, "ground_state": {"method": "r²SCAN+rVV10", "program": "our DFT code", "energy_above_hull_meV_per_atom": 0, "magnetic_order": "none"}, "notes_on_the_results": {"notes": ["The supercell has 48 atoms, and its images lie 10.8 Å apart. In that cell, at one mean-value k-point, away from Γ, VASP relaxed two starting distortions with PBEsol. In r²SCAN+rVV10, at that k-point, the undistorted cell's lowest empty orbital is 59% on Pd and 41% on S, counting only what lies within spheres about the atoms, which would miss much of it if it is s-like. The electron's level is the energy of the lowest empty orbital of the distorted, neutral cell.", "Self-trapping energy: not settled, since from one starting structure its level reached the other band edge, which a semilocal gap puts too near, and the method can't follow it there.", "No starting structure that finished left the electron localised.", "The remaining notes are on the crystal's structure and ground state.", "Learned potentials relaxed some other structures of this formula and put them higher, and DFT didn't calculate them, so one may still be lower.", "In r²SCAN+rVV10, a gap as narrow as this crystal's is often half the real one, or less."]}, "run_times": {"this_property": ["Our DFT code, r²SCAN single point, 2 runs (12 atoms): 6 s (36 k-points) and 14 s (200 k-points) on 4 vCPUs (Intel Xeon).", "Our DFT code, r²SCAN single point with band energies, 2 runs (12 atoms, 96 k-points): 13 s (bands at 16 k-points) and 24 s (bands at 117 k-points) on 4 vCPUs (Intel Xeon 6975P-C).", "Our DFT code, r²SCAN single point with band energies (12 atoms, 96 k-points, bands at 16 k-points): 3 s on one H100 GPU.", "Our DFT code, r²SCAN DFPT Γ-point phonons, permittivity and Born charges with their ground state (12 atoms, 96 k-points, further k-points of its own for the field's response): 5 s on one H100 GPU."]}}